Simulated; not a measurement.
{"formula": "Ba4AuGa", "space_group": "P4/mmm", "property": "surface energy and work function", "of": {"face": "(1 0 0)", "termination": "half a plane of Ba2Au, with Ba2Ga at 2.03 Å beneath it as cut"}, "method": {"name": "r²SCAN+rVV10 on a slab", "program": "dft"}, "notes": ["The cut leaves half of one plane on each side, and a face that ends in a whole plane can have very different values.", "The cut breaks 8.0 Ba–Ba (3.84 to 4.06 Å), 6.4 Ba–Au (3.42 Å) and 6.4 Ba–Ga (3.45 Å) bonds per nm², for the two new faces together.", "The slab is bare and stoichiometric. A learned potential (PET-OMat) chose its cut and starting positions, from which r²SCAN+rVV10 relaxed it.", "The values leave out spin–orbit coupling.", "The remaining notes are on the crystal's structure and ground state.", "r²SCAN+rVV10 can give a metal moments that are too large, or that the real one lacks, and can choose the wrong order."], "caution": "Some of these results are doubtful; see the notes after them.", "structure": {"cell": {"a": 4.055, "c": 15.345}, "sites": [["Ba", "2g", 0, 0, 0.375], ["Ba", "2h", 0.5, 0.5, 0.1213], ["Au", "1a", 0, 0, 0], ["Ga", "1d", 0.5, 0.5, 0.5]], "relaxed_in": "r²SCAN+rVV10", "starting_structure": "a calculated one from the Alexandria database", "slab": {"atoms": 36, "thickness_A": 12.2, "surface_cell": {"a": 4.06, "b": 30.69, "gamma": 90.0}}}, "values": {"surface_energy_J_per_m2": null, "work_function_eV": null}, "ground_state": {"method": "r²SCAN+rVV10", "program": "dft", "energy_above_hull_meV_per_atom": 15, "magnetic_order": "ferromagnetic"}, "notes_on_the_results": {"notes": ["Those differ slightly, which adds to the error of any difference between the runs, and can by itself fail a check.", "More than 3.5 Å below the face, neighbouring atoms move 4.1 Å against each other as the slab relaxes, so it may no longer be a piece of this crystal. So its figures are unreliable, and none is given as a value."], "on_the_method": {"known_error": "None applies, since it gives no value."}}, "run_times": {"this_property": ["The learned potential PET-OMat, first guess at the structure, which DFT may not use (6 atoms): 9 s on 4 vCPUs (AMD EPYC).", "The learned potential PET-OMat, screening and relaxations of candidate slabs, 3 runs (at most 96 atoms): from 40 s (1 face) to 2.5 min (14 faces) on 16 vCPUs (Intel Xeon), summing to 4.0 min.", "r²SCAN+rVV10 relaxation in a fixed cell, 7 runs (spin-polarised, cell with vacuum): from 8 s (6 atoms, 81 k-points, 4 steps) to 52 min (36 atoms, 18 k-points, 28 steps) on 16 vCPUs, summing to 2.0 h.", "r²SCAN+rVV10 single point, 10 runs: from 12 s (6 atoms, 980 k-points, spin-polarised) to 16 min (36 atoms, 28 k-points, spin-polarised, cell with vacuum) on 16 vCPUs, summing to 37 min.", "r²SCAN+rVV10 single point, 2 runs (36 atoms, 28 k-points, spin-polarised, cell with vacuum): 38 to 52 min each on 32 vCPUs (Intel Xeon).", "Together these used 90 vCPU-hours.", "These runs were for 5 cuts of its faces together."]}}